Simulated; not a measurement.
{"formula": "TlPaOBr4", "space_group": "C2/m", "property": "orbital make-up of the electronic states", "method": {"name": "r²SCAN+rVV10, with Löwdin's projections of the states", "program": "our DFT code", "known_error": "In our tests on 61 crystals, our DFT code and VASP agreed within 0.05 eV on a centre and 1 point on a share nine times in ten, but another choice of orbitals often changes a share by 10 to 60% of itself, and typically moves a centre by 0.1 eV, or by 0.3 for an early metal's d and 0.7 for a metal's p."}, "notes": ["Our DFT code projects the states on free atoms' orbitals, made orthogonal by Löwdin's method, and our own script averages over energy, so counts and shares are approximate.", "A shell's centre is the mean energy of the middle 80% of its filled states, over all its element's atoms, and its marks are the means around their 10% and 90% points. Its count includes its share of the bonds, so a formally empty shell has one too.", "What a shell has below the lowest energy that is counted, as in the 2s bands of N, O and F, is left out, so its count can be short.", "Energies are from the valence-band top, and states are counted down to −12 eV, or −17 for Tl 6s. A shell may have gaps between its marks, so its centre is a mean and needn't be a level. Weight in a distant band can pull a mark far out, and the centre too.", "In reality the 5f states of Pa are much changed by spin–orbit coupling and by correlation, which are left out, so their figures are only a rough guide.", "The shares of the highest filled and the lowest empty state are means over any states that are degenerate with them. Those within 0.3 eV can differ, since a flatter band nearby can outweigh that state.", "The rest of the states lies in shells that aren't named, such as most elements' outer s, or in no orbital, as between the atoms. Most metals' empty p shells aren't projected on, so their neighbours' counts and shares take in part of that weight.", "The d shell of Pa is wide enough to take in part of the neighbours' states, so its weight in the filled states can be too high.", "These states are calculated without spin–orbit coupling, which would split Br 4p and Tl 6p.", "The remaining notes are on the crystal's structure and ground state.", "Few compounds of Pa have been made, so a missing competing phase is likelier than usual.", "Where empty 5f levels set the gap, that in r²SCAN+rVV10 can be far narrower than a hybrid functional's, and we haven't tested it against measurement.", "With spin–orbit coupling a gap in r²SCAN+rVV10 is usually too narrow, so it needn't be nearer the real one than the gap without."], "values": {"filled_shells": {"Tl 6s": {"electrons_per_atom": 2.0, "centre_eV": -3.07, "lower_mark_eV": -4.3, "upper_mark_eV": -0.2}, "Tl 6p": {"electrons_per_atom": 0.6, "centre_eV": -1.82, "lower_mark_eV": -3.3, "upper_mark_eV": -0.9}, "Pa 6d": {"electrons_per_atom": 1.8, "centre_eV": -2.89, "lower_mark_eV": -4.5, "upper_mark_eV": -1.0}, "Pa 5f": {"electrons_per_atom": 1.6, "centre_eV": -1.89, "lower_mark_eV": -3.5, "upper_mark_eV": -0.6}, "O 2p": {"electrons_per_atom": 4.4, "centre_eV": -3.4, "lower_mark_eV": -4.7, "upper_mark_eV": -1.9}, "Br 4p": {"electrons_per_atom": 5.2, "centre_eV": -1.3, "lower_mark_eV": -2.6, "upper_mark_eV": -0.4}}, "shares_within_0.3_eV_of_the_valence_band_top_percent": {"Br 4p": 71, "Tl 6s": 20, "Pa 5f": 3, "Pa 6d": 2, "O 2p": 2, "the rest": 1}, "shares_within_0.3_eV_of_the_conduction_band_bottom_percent": {"Pa 5f": 97, "Br 4p": 2, "Tl 6p": 1}, "shares_of_the_highest_filled_state_percent": {"Br 4p": 67, "Tl 6s": 23, "Pa 5f": 8, "the rest": 1}, "shares_of_the_lowest_empty_state_percent": {"Pa 5f": 99, "Tl 6p": 1}}, "structure": {"cell": {"a": 13.398, "b": 4.147, "c": 7.993, "beta": 107.53}, "sites": [["Tl", "2a", 0, 0, 0], ["Pa", "2d", 0, 0.5, 0.5], ["O", "2c", 0, 0, 0.5], ["Br", "4i", 0.3512, 0, 0.174], ["Br", "4i", 0.3531, 0, 0.6787]], "relaxed_in": "r²SCAN+rVV10", "starting_structure": "a calculated one, made by putting other elements into a structure from the Materials Project or the Crystallography Open Database and relaxing it with the learned potential PET-OMat"}, "ground_state": {"method": "r²SCAN+rVV10", "program": "our DFT code", "energy_above_hull_meV_per_atom": 0, "magnetic_order": "none"}, "repeats": [{"of": "the analysis of the shells", "report": ["Our own script projected VASP's r²SCAN+rVV10 states of our DFT code's structure on free atoms' orbitals, made orthogonal by Löwdin's method, so counts and shares are approximate.", "Filled states per atom, of the shells that this analysis covers, with their centre, and in brackets their mean energies around the 10% and the 90% mark: Tl 6s, 2.0 electrons at −3.07 eV (−4.34 to −0.21); Tl 6p, 0.6 electrons at −1.80 eV (−3.32 to −0.91); Pa 6d, 1.8 electrons at −2.89 eV (−4.46 to −1.04); Pa 5f, 1.5 electrons at −1.89 eV (−3.46 to −0.59); O 2p, 4.4 electrons at −3.39 eV (−4.67 to −1.91); Br 4p, 5.2 electrons at −1.29 eV (−2.65 to −0.41).", "Energies are from the valence-band top, and states are counted down to −12 eV, or −17 for Tl 6s. A shell may have gaps between its marks, and a little weight in a distant band can pull either one far out. The d shell of Pa is wide enough to take in part of its neighbours' states, so its count can be too high.", "In reality the 5f states of Pa are much changed by spin–orbit coupling and by correlation, which are left out, so their figures are only a rough guide."]}, {"of": "the analysis of the band edges", "report": ["Our own script projected VASP's r²SCAN+rVV10 states of our DFT code's structure on free atoms' orbitals, made orthogonal by Löwdin's method, so counts and shares are approximate.", "States within 0.3 eV of the valence-band top: 71% Br 4p, 20% Tl 6s, 3% Pa 5f, 2% Pa 6d and 2% O 2p. The highest filled state itself is 67% Br 4p, 23% Tl 6s and 8% Pa 5f.", "States within 0.3 eV of the conduction-band bottom: 97% Pa 5f, 2% Br 4p and 1% Tl 6p. The lowest empty state itself is 99% Pa 5f and 1% Tl 6p.", "The analysis covers only Tl 6s, Tl 6p, Pa 6d, Pa 5f, O 2p and Br 4p, so any other shell, such as the s of Pa, counts among the other orbitals, however large its part.", "In reality the 5f states of Pa are much changed by spin–orbit coupling and by correlation, which are left out, so their figures are only a rough guide."]}], "run_times": {"this_property": ["Our DFT code, r²SCAN+rVV10 single point with density of states (7 atoms, 196 k-points, 1,568-point k-mesh for the density of states): 33 s on 16 vCPUs (Intel Xeon)."]}}